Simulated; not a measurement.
{"formula": "C10H8ClCuN2S", "space_group": "P-1", "property": "Bader charges", "method": {"name": "r²SCAN+rVV10, with Bader's analysis of the density", "program": "our DFT code", "known_error": "In our tests on over 100 crystals, our DFT code's and VASP's mean charges of an element differed by 0.01 e in the median, and by about 0.3 e at most, in perchlorates, where our DFT code's match a calculation with all the electrons."}, "notes": ["Sites are numbered by element in the order of the structure's list, and are given only where an element's atoms differ by 0.05 e or more.", "A Bader charge is not an oxidation state: in a salt it's usually smaller, and in an alloy it also counts how the atoms share the space.", "Our own script averages the atoms' charges, and gives any maximum of the density on a bond between two like atoms of a non-metal or metalloid to those atoms.", "The remaining notes are on the crystal's structure and ground state.", "r²SCAN binds monovalent Cu in halides too weakly against divalent Cu and the metal, by 0.3 to 0.5 eV for each Cu atom in our tests against measurement. So it makes the real CuCl, CuBr and CuI unstable, and halides with less Cu too stable.", "r²SCAN+rVV10 puts Cu's and Ag's filled d levels too high, so such a compound's gap is typically 0.6 to 1.1 eV too narrow, and can close."], "values": {"mean_charges_e": {"N": -1.31, "H": 0.1, "Cu": 0.65, "C": 0.19, "S": -0.08, "Cl": -0.7}, "charges_of_unlike_sites_e": {"H1": 0.1, "H2": 0.12, "H3": 0.11, "H4": 0.1, "H5": 0.07, "H6": 0.12, "H7": 0.11, "H8": 0.11, "C1": 0.02, "C2": 0.89, "C3": -0.02, "C4": 0.15, "C5": 0.51, "C6": -0.01, "C7": 0.01, "C8": 0.4, "C9": 0.03, "C10": -0.04}, "mean_basin_volumes_Å3": {"N": 11.8, "H": 6.0, "Cu": 13.2, "C": 10.7, "S": 25.5, "Cl": 30.0}}, "structure": {"cell": {"a": 7.583, "b": 8.58, "c": 9.324, "alpha": 70.62, "beta": 69.68, "gamma": 63.66}, "sites": [["N", "2i", 0.0454, 0.2314, 0.1683], ["N", "2i", 0.2124, 0.7221, 0.6021], ["H", "2i", 0.0952, 0.4651, 0.6188], ["H", "2i", 0.1803, 0.6166, 0.1715], ["H", "2i", 0.2748, 0.1931, 0.9696], ["H", "2i", 0.3607, 0.8841, 0.2203], ["H", "2i", 0.38, 0.43, 0.9667], ["H", "2i", 0.3534, 0.6642, 0.7781], ["H", "2i", 0.357, 0.1385, 0.6903], ["H", "2i", 0.3588, 0.2486, 0.4027], ["Cu", "2i", 0.0086, 0.9793, 0.8335], ["C", "2i", 0.0094, 0.5363, 0.7128], ["C", "2i", 0.0512, 0.6749, 0.7191], ["C", "2i", 0.1458, 0.5067, 0.1715], ["C", "2i", 0.1996, 0.7913, 0.4474], ["C", "2i", 0.197, 0.2734, 0.0576], ["C", "2i", 0.2524, 0.4071, 0.0564], ["C", "2i", 0.3658, 0.8339, 0.3424], ["C", "2i", 0.3663, 0.7111, 0.6536], ["C", "2i", 0.4774, 0.2409, 0.4469], ["C", "2i", 0.4776, 0.1796, 0.6066], ["S", "2i", 0.0117, 0.1703, 0.6058], ["Cl", "2i", 0.2673, 0.9031, 0.9519]], "relaxed_in": "r²SCAN+rVV10", "starting_structure": "a measured one from the Crystallography Open Database"}, "ground_state": {"method": "r²SCAN+rVV10", "program": "our DFT code", "energy_above_hull_meV_per_atom": 254, "magnetic_order": "none"}, "notes_on_the_results": {"notes": ["The remaining notes are on the crystal's structure and ground state.", "Its volume ends 6% smaller than in the measured structure from which it began. The calculation leaves out thermal and zero-point expansion."]}, "run_times": {"this_property": ["Our DFT code, r²SCAN+rVV10 single point with Bader charges (46 atoms, 100 k-points): 36 s on 16 vCPUs (AMD EPYC)."]}}